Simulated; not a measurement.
{"formula": "V3Ir5", "space_group": "Amm2", "property": "relaxed structure and formation energy", "method": {"name": "r²SCAN", "program": "dft", "known_error": "On magnetic metals in our tests, it missed measured formation enthalpies by 0.08 eV per atom and volumes by 2% on average. Its competing phases and elements may have used any of our builds. Put on one zero, their energies agreed within 0.13 meV per atom in nine of ten, but about one magnetic run in fifty ended in another state."}, "notes": ["A learned potential took the relaxation's first steps, and DFT finished it. No distortion of lower symmetry was looked for, except any that an order of spins or orbitals brings, so the crystal may be unstable against one.", "The values with spin–orbit coupling rest on a further run, with no atom moved and the spins started along c. All the others leave it out.", "The hull is built from a list of measured and predicted phases of these elements, in the same method. Most of those were relaxed by a learned potential and then loosely by DFT, which in a few left the potential's cell as it was.", "In our tests the cohesive energies of 22 transition metals missed by 0.4 eV per atom on average, and a compound carries its elements' errors in proportion.", "The states at the Fermi level are averaged over about 0.1 eV.", "A label such as V1 counts that element's sites, in the structure's order.", "The formation energy is relative to bcc V and fcc Ir.", "Our list of phases has no other structure of this formula, so none was compared.", "r²SCAN can give a metal moments that are too large, or that the real one lacks, and can choose the wrong order."], "structure": {"cell": {"a": 4.335, "b": 5.442, "c": 9.339}, "sites": [["V", "2a", 0, 0, 0], ["V", "2a", 0, 0, 0.4946], ["V", "2b", 0.5, 0, 0.6704], ["Ir", "2b", 0.5, 0, 0.1648], ["Ir", "4d", 0, 0.2506, 0.7417], ["Ir", "4e", 0.5, 0.2511, 0.4186]], "relaxed_in": "r²SCAN", "before_relaxation": {"source": "a guess, made by putting other elements into another crystal's structure, and relaxing or resizing it with learned potentials", "space_group": "Amm2", "cell": {"a": 4.328, "b": 5.444, "c": 9.347}, "sites": [["V", "2a", 0, 0, 0], ["V", "2a", 0, 0, 0.491], ["V", "2b", 0.5, 0, 0.67], ["Ir", "2b", 0.5, 0, 0.1659], ["Ir", "4d", 0, 0.2485, 0.7409], ["Ir", "4e", 0.5, 0.2497, 0.4206]]}}, "values": {"formation_energy_eV_per_atom": -0.553, "energy_above_hull_meV_per_atom": 27, "cohesive_energy_eV_per_atom": 6.76, "band_gap_eV": 0.0, "states_at_fermi_level_per_eV_per_atom": 0.53, "unenhanced_sommerfeld_coefficient_mJ_per_K2_per_mol_of_atoms": 1.24, "density_g_per_cm3": 16.79, "volume_Å3_per_atom": 13.77, "magnetic_order": "antiferromagnetic", "kind_of_order_is_decided_in_this_method": true, "net_moment_μB_per_formula_unit": 0.0, "formation_energy_with_spin_orbit_eV_per_atom": -0.554, "band_gap_with_spin_orbit_eV": 0.0, "states_at_fermi_level_with_spin_orbit_per_eV_per_atom": 0.52, "dimensions_of_bonding": 3, "is_polar": true, "nearest_neighbours_Å": {"V–Ir": 2.63, "Ir–Ir": 2.66}, "neighbours": {"V1": "10 Ir at 2.63 to 2.77 Å and 2 V at 2.72 Å [anticuboctahedron]", "V2": "8 Ir (4 at 2.66, 2 at 2.68 and 2 at 2.72 Å) and 4 V at 2.72 Å [anticuboctahedron]", "V3": "10 Ir (4 at 2.65, 2 at 2.68 and 4 at 2.72 Å) and 2 V at 2.72 Å [anticuboctahedron]", "Ir1": "8 Ir (4 at 2.66, 2 at 2.67 and 2 at 2.74 Å) and 4 V (2 at 2.66 and 2 at 2.72 Å) [anticuboctahedron]", "Ir2": "6 V at 2.63 to 2.77 Å and 6 Ir (2 at 2.66, 1 at 2.71 and 3 at 2.73 Å) [anticuboctahedron]", "Ir3": "6 V at 2.66 to 2.72 Å and 6 Ir at 2.67 to 2.74 Å [anticuboctahedron]"}, "lowest_mixture_of_other_formulas": [{"formula": "VIr", "space_group": "Cmmm", "share_of_atoms": 0.5, "formation_energy_eV_per_atom": -0.605, "structure_is_from": "the Materials Project"}, {"formula": "VIr3", "space_group": "P6_3/mmc", "share_of_atoms": 0.5, "formation_energy_eV_per_atom": -0.554, "structure_is_from": "the Materials Project"}], "energy_above_that_mixture_meV_per_atom": 27}, "notes_on_the_results": {"notes": ["The VIr₃ in the mixture lies 19 meV per atom below a measured form, which is in space group Pm-3m (COD 1538096).", "The relaxed crystal is itself among the listed phases, one built by analogy with a form of V₃Rh₅."]}, "run_times": {"relaxation_and_ground_state": ["The learned potential PET-OMat, first guess at the structure, which DFT may not use (8 atoms): 7 s on 4 vCPUs (Intel Xeon).", "r²SCAN single point, 6 runs (8 atoms): from 10 s (300 k-points, light settings) to 26 s (360 k-points, spin-polarised, light settings) on 4 vCPUs (AMD EPYC), summing to 2.0 min.", "r²SCAN single point, 13 runs (spin-polarised): from 15 s (16 atoms, 150 k-points, light settings) to 56 s (16 atoms, 480 k-points) on 16 vCPUs (AMD EPYC), summing to 6.5 min.", "r²SCAN relaxation, 3 runs (spin-polarised): from 23 s (8 atoms, 360 k-points, 6 steps) to 52 s (16 atoms, 180 k-points, 5 steps) on 16 vCPUs (AMD EPYC), summing to 1.9 min.", "r²SCAN single point with band energies (16 atoms, 480 k-points, bands at 290 k-points, spin-polarised): 1.7 min on 16 vCPUs (AMD EPYC).", "r²SCAN single point with density of states (16 atoms, 105 k-points, 840-point k-mesh for the density of states, spin-polarised): 45 s on 16 vCPUs (AMD EPYC).", "r²SCAN+SOC single point with density of states (16 atoms, 105 k-points, 840-point k-mesh for the density of states): 2.0 min on 16 vCPUs (AMD EPYC).", "Together these used 3.6 vCPU-hours."]}}